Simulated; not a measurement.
{"formula": "K2Pa2Te5", "space_group": "Cmce", "property": "relaxed structure and formation energy", "method": {"name": "r²SCAN+rVV10", "program": "dft", "known_error": "On compounds of Pa to Cm in our tests, with or without rVV10, it missed over 50 measured formation enthalpies by 0.07 to 0.08 eV per atom and 147 volumes by 2.2% on average. Its competing phases and elements may have used any of our builds. Put on one zero, their energies agreed within 0.13 meV per atom in nine of ten, but about one magnetic run in fifty ended in another state."}, "notes": ["A learned potential took the relaxation's first steps, and DFT finished it. No distortion of lower symmetry was looked for, except any that an order of spins or orbitals brings, so the crystal may be unstable against one.", "The values with spin–orbit coupling rest on a further run, with no atom moved and the spins started along c. All the others leave it out. With Pa to Cm we haven't tested the coupling's effect on the formation energy against measurement, and it can differ much between functionals and between programs.", "The hull is built from a list of measured and predicted phases of these elements, in the same method. Most of those were relaxed by a learned potential and then loosely by DFT, which in a few left the potential's cell as it was.", "In our tests the cohesive energies of Th to Cm missed by up to 1 eV per atom.", "A label such as Te1 counts that element's sites, in the structure's order.", "The formation energy is relative to bcc K, tetragonal Pa and trigonal Te.", "Our list of phases has no other structure of this formula, so none was compared.", "Few compounds of Pa have been made, so a missing competing phase is likelier than usual.", "A partly filled 5f shell has several states in r²SCAN, and a calculation can end in one that is up to 0.1 eV per atom above the lowest, with another gap and another ranking of the magnetic orders.", "The moments on protactinium are the spins alone, without the orbital moment, which opposes the spin and is usually as large or larger. The real moments on protactinium, and their order, may be quite different, or they may vanish.", "Protactinium has no stable isotope, so this crystal is radioactive.", "With spin–orbit coupling a gap in r²SCAN+rVV10 is usually too narrow, so it needn't be nearer the real one than the gap without.", "r²SCAN+rVV10 can choose the wrong magnetic order, or give one to a crystal that really has none."], "caution": "Some of these results are doubtful; see the notes after them.", "values": {"formation_energy_eV_per_atom": -1.195, "energy_above_hull_meV_per_atom": 2, "cohesive_energy_eV_per_atom": 4.32, "band_gap_eV": 0.12, "gap_is_direct": true, "least_direct_gap_eV": 0.12, "density_g_per_cm3": 6.41, "volume_Å3_per_atom": 33.92, "magnetic_order": "ferromagnetic", "kind_of_order_is_decided_in_this_method": false, "net_moment_μB_per_formula_unit": 2.0, "formation_energy_with_spin_orbit_eV_per_atom": -1.195, "band_gap_with_spin_orbit_eV": 0.0, "dimensions_of_bonding": 3, "is_polar": false, "nearest_neighbours_Å": {"Pa–Te": 3.13, "K–Te": 3.46}, "neighbours": {"K": "7 Te at 3.46 to 3.56 Å", "Pa": "8 Te at 3.13 to 3.30 Å and 1 Pa at 3.65 Å", "Te1": "4 Pa (2 at 3.15 and 2 at 3.30 Å) and 2 K at 3.46 Å", "Te2": "3 Pa (1 at 3.13, 1 at 3.22 and 1 at 3.27 Å) and 3 K (1 at 3.50, 1 at 3.54 and 1 at 3.56 Å)"}, "lowest_mixture_of_other_formulas": [{"formula": "K2PaTe3", "space_group": "C2/m", "share_of_atoms": 0.667, "formation_energy_eV_per_atom": -1.274, "structure_is_by_analogy": true}, {"formula": "PaTe2", "space_group": "Immm", "share_of_atoms": 0.333, "formation_energy_eV_per_atom": -1.044, "structure_is_by_analogy": true}], "energy_above_that_mixture_meV_per_atom": 2}, "structure": {"cell": {"a": 16.935, "b": 8.509, "c": 8.473}, "sites": [["K", "8d", 0.204, 0, 0], ["Pa", "8f", 0, 0.1457, 0.3423], ["Te", "4a", 0, 0, 0], ["Te", "16g", 0.1184, 0.1499, 0.6471]], "relaxed_in": "r²SCAN+rVV10", "before_relaxation": {"source": "a calculated one from the Alexandria database", "space_group": "Cmce", "cell": {"a": 17.315, "b": 8.48, "c": 8.486}, "sites": [["K", "8d", 0.2041, 0, 0], ["Pa", "8f", 0, 0.1518, 0.348], ["Te", "4a", 0, 0, 0], ["Te", "16g", 0.1159, 0.1477, 0.6475]]}}, "notes_on_the_results": {"notes": ["Through its 8 Te, Pa shares faces with 5 Pa, and corners with 2 Pa. That count leaves out K.", "The relaxed crystal is itself among the listed phases, one from Alexandria.", "The magnetic order is undecided, since the lowest states are too close to rank with confidence.", "The band gap is direct, at Γ. Both edges of the gap belong to the majority spin.", "With spin–orbit coupling any gap is at most 0.05 eV.", "In r²SCAN+rVV10, a gap as narrow as this crystal's is often half the real one, or less."]}, "run_times": {"relaxation_and_ground_state": ["The learned potential PET-MAD, first guess at the structure, which DFT may not use (18 atoms): 10 s on 4 vCPUs (AMD EPYC).", "r²SCAN+rVV10 single point, 2 runs (18 atoms): 23 s (36 k-points, light settings) and 46 s (16 k-points, spin-polarised) on 4 vCPUs (Intel Xeon).", "r²SCAN+rVV10 single point, 16 runs (spin-polarised): from 17 s (36 atoms, 18 k-points, light settings) to 2.3 min (72 atoms, 16 k-points, light settings) on 16 vCPUs, summing to 11 min.", "r²SCAN+rVV10 relaxation (18 atoms, 90 k-points, spin-polarised, 6 steps): 65 s on 16 vCPUs (AMD EPYC).", "r²SCAN+rVV10 single point with band energies, 3 runs (18 atoms, spin-polarised): from 28 s (3×3×3 k-mesh, bands at 11 k-points) to 2.0 min (72 k-points, bands at 63 k-points) on 16 vCPUs (Intel Xeon), summing to 3.9 min.", "r²SCAN+rVV10+SOC single point with band energies (18 atoms, 3×3×3 k-mesh, bands at 11 k-points): 1.8 min on 16 vCPUs (Intel Xeon).", "Together these used 4.9 vCPU-hours."]}}